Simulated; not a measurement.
{"property": "formation energy and charge levels of a defect in a 2D semiconductor or insulator", "host": "monolayer MoS₂ (2H)", "formula": "MoS2", "defect": "Ta on a site of Mo beside O on a site of S", "symbol": "Ta_Mo–O_S", "series": ["Atoms on a site of Mo, beside O on a site of S, in monolayer MoS₂, with what is put in changing", "Monolayers with Ta on the site of a cation beside O on the site of an anion, with the host changing"], "method": "Plane-wave PAW DFT in our DFT code, on a free-standing monolayer that repeats only in its plane, with no symmetry and no vibrations. r²SCAN+rVV10 made 59 rough relaxations in a cell of 48 sites at one k-point, from different sites, remade bonds, random moves and net spins, and from the lowest neutral shapes among 120 relaxations in the learned potential PET-MAD and in another. r²SCAN+rVV10 relaxed the lowest few at each charge in the main cell of 108 sites at Γ, and HSE06, which has no dispersion here, relaxed the lowest few of those, and each charge's shape at the next. r²SCAN+rVV10 also tried HSE06's lowest. rev-vdW-DF2 relaxed only r²SCAN+rVV10's lowest, or failing that HSE06's. Each of these three functionals has its own lattice, which is held. Forces were brought under 0.025 eV/Å. The charges from −2 to +2 were tried. The screened hybrid is a single point on HSE06's structure. It is r²SCAN with a share of exact exchange that follows the sheet's calculated screening, from 6% at short range to 100% at long range. Spin–orbit coupling is only in the values that name it, which are single points with any moment along the normal. Each listed charge's lowest state in the main cell was tested by our DFT code's search for lower electronic states. A charged cell is corrected to a lone defect by our own form of the dielectric-slab correction (after Komsa and others, Phys. Rev. X 4, 031044), with r²SCAN+rVV10's static polarisabilities and the far atoms' potentials.", "lab_check_and_known_error": "This kind missed its lab check for levels, sites and ionisation energies, and passed it for the type of doping. The levels were measured by tunnelling in Mo and W dichalcogenides on substrates, while these sheets are free, and are themselves uncertain by 0.1 to 0.35 eV. With spin–orbit shifts added, HSE06's one-electron levels missed 21 measured depths by 0.30 eV on average (14% of the gap, against a mark of 10%), mostly by being shallower, and ordered 87% of clearly different pairs rightly. Its charge transition levels missed 12 by 0.29 eV (15%), the screened hybrid's by 0.27 (14%), and both ordered only 55% rightly. HSE06 had the measured type of doping in 24 of 26 cases, and the site, shape or spin in 10 of 14, some of them measured on thicker crystals, and two hosts' ionisation energies missed by 3% on average. Before doubtful measurements were set aside those were 25 of 29, 10 of 15 and, for three hosts, 6%. No formation energy was checked against a measurement. In r²SCAN+rVV10, and mostly in Mo and W dichalcogenides, a cell about twice as large moved formation energies and levels by 0.02 eV on average (under 1% of the mean energy or gap), though a shallow carrier's can move by 0.2. In that functional VASP repeated 49 formation energies to 0.02 eV on average (0.7% of their mean size), and 99 levels to under 0.01 eV (0.3% of the gap). In 59 cases from across this kind, a search with three times the starts found an HSE06 state that was over 0.1 eV lower (4% of a typical gap) at 10 of 195 charges, by up to 0.85 eV, though at none in a Mo or W dichalcogenide.", "definitions": "A defect counts as named while its guests stay near their sites and no other atom leaves its own by most of a bond. Other defects of the same atoms, such as swaps, weren't searched in full. Charge transition levels are thermodynamic, between the lowest shapes and spins found at each charge, and include the weakly screened energy of charging a sheet in vacuum. Of the band gaps, only the screened hybrid's and G₀W₀'s have that energy too, so a level just beyond another method's edge (a negative depth) can be inside a free sheet's gap. The screened hybrid's depths can be a few tenths of an eV too large, as its gap is mostly wider than G₀W₀'s and lacks spin–orbit coupling. A substrate or a dielectric would narrow the gap, and make donors and acceptors shallower. A carrier spreads over the cell if its mean weight on the outer half of the atoms is over 60% of that on all. A charge that is only such a carrier isn't counted, and a method that doesn't hold a charge has no value for its levels. A defect that is positive at mid-gap acts as a donor, and one that is negative as an acceptor, while a neutral one may still be a deep trap. There two charges are given where a level lies within 0.1 eV, and a neutral defect's spread carrier counts as given up. The screening length is 2π times the in-plane polarisability. One-electron levels are Kohn–Sham eigenvalues above that method's valence band, aligned by the far atoms with no charge correction. They're among the ten bands on either side of the last filled one, less those that spread over the cell. Without spin or spin–orbit coupling each holds two electrons. HSE06's solid reservoirs have r²SCAN+rVV10's cells, which are scaled to its own minimum unless they hold layers, chains or molecules. In a limit that is rich in one of the host's elements, the monolayer sets the other's, and no further compound is considered. A method in which the monolayer is unstable against its elements has no such limits. Heights count from the bent sheet, and nearest atoms are in Å from the defect's middle, with z along the normal. Moments are Hirshfeld's. A small v is a vacancy.", "notes": ["Ta_Mo–O_S(+1) is counted, in r²SCAN+rVV10 and the runs that start from it, with a net spin of 0 μB.", "Ta_Mo–O_S(+1) has another spin within 0.05 eV in HSE06, so its spin is undecided.", "At the charge +2, r²SCAN+rVV10 didn't hold a further hole at the defect.", "At the charge -2, r²SCAN+rVV10 didn't hold a further electron at the defect.", "In the screened hybrid the charge +1 is stable over less than 0.15 eV, which is within the method's error."], "host_values": {"lattice_constants_Å": {"HSE06": [3.15], "r²SCAN+rVV10": [3.172], "rev-vdW-DF2": [3.17]}, "bonds_in_HSE06_Å": {"Mo–S": [2.39]}, "band_gap_eV": {"HSE06": 2.22, "screened hybrid": 2.75, "r²SCAN+rVV10": 1.77, "rev-vdW-DF2": 1.73, "r²SCAN+rVV10 with spin–orbit coupling": 1.73, "G₀W₀ from r²SCAN, on HSE06's structure": 2.49}, "valence_band_from_the_vacuum_eV": {"HSE06": -6.38, "screened hybrid": -6.66, "r²SCAN+rVV10": -6.16, "rev-vdW-DF2": -6.16, "r²SCAN+rVV10 with spin–orbit coupling": -6.12}, "static_screening_length_in_r²SCAN+rVV10_Å": 42.2, "formation_energy_eV_per_formula_unit": {"HSE06": -2.92, "r²SCAN+rVV10": -2.78, "rev-vdW-DF2": -2.68}}, "formation_energy_when_neutral_eV": {"from bcc Ta, O₂ gas, bcc Mo and α-S": {"HSE06": -1.73, "r²SCAN+rVV10": -2.06, "rev-vdW-DF2": -1.9}, "on the two limits": "They are lower bounds, since a guest's own compounds with the host's elements may form first, which can raise them by several eV.", "Mo-rich, with Ta from bcc Ta and O from O₂ gas": {"HSE06": -3.19, "r²SCAN+rVV10": -3.45, "rev-vdW-DF2": -3.24}, "S-rich, with Ta from bcc Ta and O from O₂ gas": {"HSE06": -4.65, "r²SCAN+rVV10": -4.84, "rev-vdW-DF2": -4.58}}, "energy_to_part_it_into_its_two_neutral_defects_eV": {"HSE06": 0.4, "r²SCAN+rVV10": 0.37, "rev-vdW-DF2": 0.35}, "charge_with_the_Fermi_level_at_mid_gap": {"HSE06": "-1", "screened hybrid": "-1", "r²SCAN+rVV10": "-1", "rev-vdW-DF2": "-1"}, "charges_stable_within_the_gap": {"HSE06": [0, -1], "screened hybrid": [1, 0, -1]}, "charge_transition_levels": [{"transition": "(+1/0)", "caution": "Some of these results are doubtful; see the notes after them.", "from_the_vacuum_eV": {"HSE06": -6.57, "screened hybrid": -6.54, "r²SCAN+rVV10": -6.38, "rev-vdW-DF2": -6.41, "r²SCAN+rVV10 with spin–orbit coupling": -6.38}, "above_the_valence_band_eV": {"HSE06": -0.2, "screened hybrid": 0.12, "r²SCAN+rVV10": -0.22, "rev-vdW-DF2": -0.25, "r²SCAN+rVV10 with spin–orbit coupling": -0.25}, "below_the_conduction_band_eV": {"HSE06": 2.42, "screened hybrid": 2.64, "r²SCAN+rVV10": 1.99, "rev-vdW-DF2": 1.97, "r²SCAN+rVV10 with spin–orbit coupling": 1.98}, "notes_on_the_results": {"caution": ["At the charge +1, r²SCAN+rVV10 has another shape or spin than HSE06, and rev-vdW-DF2 starts from that."]}}, {"transition": "(0/-1)", "from_the_vacuum_eV": {"HSE06": -5.59, "screened hybrid": -5.58, "r²SCAN+rVV10": -5.51, "rev-vdW-DF2": -5.56, "r²SCAN+rVV10 with spin–orbit coupling": -5.51}, "above_the_valence_band_eV": {"HSE06": 0.79, "screened hybrid": 1.08, "r²SCAN+rVV10": 0.65, "rev-vdW-DF2": 0.6, "r²SCAN+rVV10 with spin–orbit coupling": 0.62}, "below_the_conduction_band_eV": {"HSE06": 1.44, "screened hybrid": 1.67, "r²SCAN+rVV10": 1.12, "rev-vdW-DF2": 1.13, "r²SCAN+rVV10 with spin–orbit coupling": 1.11}}], "agreement_of_the_methods": "HSE06, r²SCAN+rVV10 and rev-vdW-DF2 agree on the sign of the formation energy from the elements, and span 0.33 eV, or 16% of the largest. HSE06, screened hybrid, r²SCAN+rVV10 and rev-vdW-DF2 agree on its charge at mid-gap. From the vacuum, the 4 functionals' (+1/0) levels span 0.19 eV, or 9% of HSE06's gap. From the vacuum, the 4 functionals' (0/-1) levels span 0.08 eV, or 4% of HSE06's gap.", "states": [{"charge": 1, "method": "HSE06", "net_spin_μB": 2, "structure": "One Ta lies 0.11 Å sideways from a site of Mo, with 1 O at 2.01 Å, 5 S at 2.45 (×4) and 2.46 Å and 6 Mo at 3.01, 3.07, 3.14, 3.22, 3.27 and 3.30 Å. One O lies 0.54 Å inwards from a site of S, with 1 Ta at 2.01 Å and 2 Mo at 2.05 and 2.07 Å. The two sites are 2.39 Å apart. The Ta and the O are 2.01 Å apart.", "largest_moments_μB": ["Mo 0.30", "Mo 0.29", "Mo 0.26", "Ta 0.19", "Mo 0.18"], "Bader_charges_e": ["Ta +2.06", "O -1.14"], "one_electron_levels_in_the_gap_eV": {"HSE06": ["0.30: down, empty, 64% on Mo, 28% on S, 6% on Ta", "0.65: down, empty, 51% on Mo, 34% on S, 11% on Ta"], "r²SCAN+rVV10 with spin–orbit coupling": ["0.13 (×2): empty"]}, "charge_correction_eV": 0.72, "nearest_atoms": ["Ta 0.02 -0.87 -0.05", "O -0.02 0.87 0.95", "Mo -1.53 1.78 -0.11", "Mo 1.53 1.74 -0.11", "S -1.59 -1.86 1.51", "S 1.59 -1.87 1.52", "S -1.60 -1.91 -1.57", "S 1.60 -1.92 -1.58", "S -0.01 0.89 -1.77", "S -3.09 0.85 1.48", "S 3.08 0.86 1.49", "S 1.54 3.52 1.49", "S -1.55 3.54 1.49", "Mo 3.16 -0.96 -0.04", "Mo -1.62 -3.73 0.00", "Mo 1.61 -3.73 -0.01", "Mo -3.20 -0.98 -0.03"], "next_states_found": [{"higher_by_eV": {"HSE06": 0.01}, "net_spin_μB": 0, "structure": "One Ta lies 0.14 Å sideways from a site of Mo, with 1 O at 1.98 Å, 5 S at 2.45 Å and 6 Mo at 3.01 (×2), 3.17 (×2) and 3.32 (×2) Å. One O lies 0.54 Å inwards from a site of S, with 1 Ta at 1.98 Å and 2 Mo at 2.06 Å. The two sites are 2.39 Å apart. The Ta and the O are 1.98 Å apart."}]}, {"charge": 0, "method": "HSE06", "net_spin_μB": 1, "structure": "One Ta lies 0.12 Å sideways from a site of Mo, with 1 O at 2.00 Å, 5 S at 2.45 Å and 6 Mo at 3.02 (×2), 3.17 (×2) and 3.30 (×2) Å. One O lies 0.53 Å inwards from a site of S, with 1 Ta at 2.00 Å and 2 Mo at 2.06 Å. The two sites are 2.39 Å apart. The Ta and the O are 1.99 Å apart.", "largest_moments_μB": ["Mo 0.29", "Mo 0.29", "Ta 0.11"], "Bader_charges_e": ["Ta +2.04", "O -1.14"], "one_electron_levels_in_the_gap_eV": {"HSE06": ["0.04: up, filled, 54% on Mo, 38% on S, 5% on Ta", "0.69: down, empty, 52% on Mo, 34% on S, 10% on Ta"], "r²SCAN+rVV10 with spin–orbit coupling": ["0.07: filled", "0.28: empty"]}, "nearest_atoms": ["Ta 0.00 -0.86 -0.05", "O 0.00 0.86 0.96", "Mo -1.53 1.74 -0.11", "Mo 1.53 1.74 -0.11", "S 1.59 -1.87 1.51", "S -1.59 -1.87 1.51", "S 1.60 -1.92 -1.58", "S -1.60 -1.92 -1.58", "S 0.00 0.88 -1.77", "S 3.08 0.85 1.49", "S -3.08 0.85 1.49", "S -1.54 3.52 1.49", "S 1.54 3.52 1.49", "Mo 3.16 -0.97 -0.04", "Mo -3.16 -0.97 -0.04", "Mo 1.61 -3.73 -0.01", "Mo -1.61 -3.73 -0.01"]}, {"charge": -1, "method": "HSE06", "net_spin_μB": 0, "structure": "One Ta lies 0.08 Å sideways from a site of Mo, with 1 O at 2.04 Å, 5 S at 2.44 (×4) and 2.45 Å and 6 Mo at 3.04 (×2), 3.16 (×2) and 3.23 (×2) Å. One O lies 0.53 Å inwards from a site of S, with 1 Ta at 2.04 Å and 2 Mo at 2.06 Å. The two sites are 2.39 Å apart. The Ta and the O are 2.04 Å apart.", "Bader_charges_e": ["Ta +2.02", "O -1.14"], "one_electron_levels_in_the_gap_eV": {"HSE06": ["0.24: filled, 51% on Mo, 36% on S, 9% on Ta"], "r²SCAN+rVV10 with spin–orbit coupling": ["0.26 (×2): filled"]}, "charge_correction_eV": 0.77, "nearest_atoms": ["Ta 0.00 -0.88 -0.08", "O 0.00 0.88 0.96", "Mo -1.52 1.75 -0.11", "Mo 1.52 1.76 -0.11", "S 1.57 -1.83 1.52", "S -1.57 -1.83 1.52", "S 1.60 -1.89 -1.61", "S -1.60 -1.89 -1.61", "S 0.00 0.90 -1.77", "S 3.08 0.87 1.49", "S -3.08 0.87 1.49", "S -1.54 3.53 1.49", "S 1.54 3.53 1.49", "Mo 1.58 -3.70 -0.02", "Mo -1.58 -3.70 -0.02", "Mo 3.16 -0.94 -0.05", "Mo -3.16 -0.94 -0.05"]}], "run_times": ["r²SCAN+rVV10 single point in our DFT code (48 atoms): 16 s on 4 vCPUs (AMD EPYC).", "r²SCAN+rVV10 rough relaxations of the search, up to eight in turn, in our DFT code, 14 runs (48 atoms): 77 to 2,837 s each on 4 vCPUs (AMD EPYC, Intel Xeon).", "relaxations with a learned potential, and not DFT (48 atoms): 7 s on one shared H100.", "relaxations with the learned potential PET-MAD, and not DFT (48 atoms): 97 s on 16 vCPUs (AMD EPYC).", "r²SCAN+rVV10 single point in our DFT code, 5 runs (108 atoms): 28 to 163 s each on 16 vCPUs (AMD EPYC, Intel Xeon).", "r²SCAN+rVV10 relaxation in our DFT code, 6 runs (108 atoms): 89 to 262 s each on 16 vCPUs (AMD EPYC, Intel Xeon).", "HSE06 single point in our DFT code (108 atoms): 13 s on one H200.", "HSE06 relaxation in our DFT code, 4 runs (108 atoms): 14 to 54 s each on one H100.", "HSE06 search for a lower electronic state in our DFT code, 4 runs (108 atoms): 43 to 98 s each on one H100.", "r²SCAN+rVV10 search for a lower electronic state in our DFT code, 3 runs (108 atoms): 174 to 377 s each on 16 vCPUs (AMD EPYC).", "screened hybrid single point in our DFT code (108 atoms): 24 s on one H200.", "screened hybrid single point with a search for a lower electronic state in our DFT code, 3 runs (108 atoms): 41 to 123 s each on one H100.", "rev-vdW-DF2 single point in our DFT code (108 atoms): 30 s on 16 vCPUs (AMD EPYC).", "rev-vdW-DF2 relaxation with a search for a lower electronic state in our DFT code, 3 runs (108 atoms): 85 to 579 s each on 16 vCPUs (AMD EPYC, Intel Xeon).", "r²SCAN+rVV10 spin–orbit single point in our DFT code (108 atoms): 11 s on one H200.", "r²SCAN+rVV10 spin–orbit single point with a search for a lower electronic state in our DFT code, 3 runs (108 atoms): 19 to 37 s each on one H100."]}